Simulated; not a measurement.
{"material": "amorphous Nb₀.₇Ti₀.₃O₂.₃₅ on InGaAs₂", "family": "amorphous insulators on silicon, germanium and other cubic channels", "design": {"channel": "InGaAs2", "host": "Nb", "guest": "Ti", "share": 0.3, "nitrogen": 0}, "what": "one periodic stack of amorphous Nb₀.₇Ti₀.₃O₂.₃₅ and InGaAs₂(001), with two interfaces", "formula": "Ga24In24Nb28Ti12As40O106", "method": "A stack is periodic, with two abrupt interfaces on InGaAs₂(001), and has no native oxide, interlayer, hydrogen or fixed charge. Both of the channel's faces end in Ga and In. The insulator has just enough extra anions to take the electrons of the faces' cut bonds. The channel is an unstrained, ordered cell of eight atoms, and not a random alloy. The insulator was melted and quenched between the faces by the learned potential PET-MAD, with every mass set to 25 u, under restraints that keep the channel whole, its back bonds free of anions, the anions apart and the film unpolarised. Then r²SCAN relaxed it for up to about eight steps at one k-point, with the channel's inner planes held, and lined up the two sides by the potentials at their atoms. The insulator's edges are medians over 6 cells of the glass alone, which PET-MAD quenched and r²SCAN relaxed. They are from PBE0 with 1/ε∞ of exact exchange, in one snapshot of PET-MAD's zero-point and 300 K vibrations. The channel's edges are HSE06's at r²SCAN's lattice, with the valence edge raised as spin–orbit coupling raises r²SCAN's. The code is our DFT code, but for the channel's lattice and spin–orbit shift and the glass's ε∞, which are VASP's.", "check_against_measurements": {"summary": "This method failed its check, against internal photoemission from one group on 12 channels and photoemission from seven groups on silicon. Between channels, a change in the insulator's conduction edge over the channel's valence edge was 0.68 eV off (root mean square), where 0.5 was allowed and predicting no change gives 0.70. A change of insulator was 0.69 eV off for electrons, against 0.64, and 0.87 for holes, against 0.92. Without silica, both were about twice as far off as predicting no change. Against internal photoemission, the conduction edges of insulators other than silica lay 0.5 eV too low on silicon, on average, and 0.5 eV too high on germanium. Barriers for holes were 0.7 eV too high on average, and Al₂O₃'s and HfO₂'s on silicon 0.9 to 2.3 eV too high. Nine of the alloy channels weren't compared, SiGe among them. The channel's gap, which the barrier for electrons subtracts, is unchecked, as are the density, the permittivity and the bonds.", "properties": {}}, "caveats": ["The potential feels no long-range field, and it sets where the ions near the interface end up, and so the interface's dipole. Melting eight pairs again in r²SCAN moved their mean barriers by up to 0.7 eV, and the standard errors leave that out.", "A stack has a gap if r²SCAN gives it over 0.3 eV at its one k-point. The others are averaged in, and the mean is unsound if they are the majority.", "By our own rule, a cell is partly crystallised if its cations' strongest Bragg peak is over half a perfect crystal's. Glassy ones have 0.15 to 0.4 of it, and some lie between.", "The hybrid's gaps of these glasses can miss those of real films by about 2 eV either way. Silica's is 9.9 eV against a measured 8.9 (Afanas'ev and Stesmans, 2000)."], "this_stack": {"electron_barrier_ev": 1.078, "hole_barrier_ev": 3.714, "r2scan_gap_at_one_k_point_ev": 0.891}, "mean_of_all_stacks": {"electron_barrier_ev": 1.396, "hole_barrier_ev": 3.396, "percent_with_a_gap": 100.0}, "partly_crystallised": false, "strongest_bragg_peak_of_the_cations": 0.232, "mean_atom_of_the_channel_faces": {"bonds_to_insulator_anions": 2.312, "bonds_to_insulator_cations": 0.125, "bonds_along_the_face": 0.0, "share_with_under_four_bonds": 0.0}, "largest_force_left_ev_angstrom": 0.086, "quench_ps": 13.8, "structure_from_learned_potential": {"lattice_angstrom": [[11.782, 0.0, 0.0], [0.0, 11.782, 0.0], [0.0, 0.0, 36.465]], "sites_fractional": [["Ga", 0.0091, 0.046, 0.4048], ["In", 0.2992, 0.2899, 0.4045], ["Ga", 0.9752, 0.5004, 0.3948], ["In", 0.2507, 0.7578, 0.4114], ["Ga", 0.5439, 0.0392, 0.4062], ["In", 0.75, 0.2683, 0.4068], ["Ga", 0.5135, 0.5031, 0.4009], ["In", 0.7179, 0.739, 0.4112], ["As", 0.1191, 0.3734, 0.3647], ["As", 0.4017, 0.1364, 0.365], ["As", 0.1175, 0.8884, 0.3696], ["As", 0.3824, 0.6315, 0.367], ["As", 0.618, 0.376, 0.36], ["As", 0.8857, 0.1481, 0.3625], ["As", 0.6105, 0.8768, 0.3659], ["As", 0.8737, 0.647, 0.3619], ["Ga", 0.0071, 0.2553, 0.3219], ["In", 0.2548, 0.0036, 0.3258], ["Ga", 0.004, 0.7593, 0.3244], ["In", 0.251, 0.5036, 0.3245], ["Ga", 0.5046, 0.2543, 0.3208], ["In", 0.7534, 0.0025, 0.3257], ["Ga", 0.4974, 0.7529, 0.3242], ["In", 0.7549, 0.5065, 0.3225], ["As", 0.1151, 0.125, 0.2827], ["As", 0.385, 0.375, 0.2827], ["As", 0.1151, 0.625, 0.2827], ["As", 0.385, 0.875, 0.2827], ["As", 0.6151, 0.125, 0.2827], ["As", 0.885, 0.375, 0.2827], ["As", 0.6151, 0.625, 0.2827], ["As", 0.885, 0.875, 0.2827], ["Ga", 0.0, 0.0, 0.2423], ["In", 0.25, 0.25, 0.2423], ["Ga", 0.0, 0.5, 0.2423], ["In", 0.25, 0.75, 0.2423], ["Ga", 0.5, 0.0, 0.2423], ["In", 0.75, 0.25, 0.2423], ["Ga", 0.5, 0.5, 0.2423], ["In", 0.75, 0.75, 0.2423], ["As", 0.1151, 0.375, 0.2019], ["As", 0.385, 0.125, 0.2019], ["As", 0.1151, 0.875, 0.2019], ["As", 0.385, 0.625, 0.2019], ["As", 0.6151, 0.375, 0.2019], ["As", 0.885, 0.125, 0.2019], ["As", 0.6151, 0.875, 0.2019], ["As", 0.885, 0.625, 0.2019], ["Ga", 0.0, 0.25, 0.1615], ["In", 0.25, 0.0, 0.1615], ["Ga", 0.0, 0.75, 0.1615], ["In", 0.25, 0.5, 0.1615], ["Ga", 0.5, 0.25, 0.1615], ["In", 0.75, 0.0, 0.1615], ["Ga", 0.5, 0.75, 0.1615], ["In", 0.75, 0.5, 0.1615], ["As", 0.1151, 0.125, 0.1212], ["As", 0.385, 0.375, 0.1212], ["As", 0.1151, 0.625, 0.1212], ["As", 0.385, 0.875, 0.1212], ["As", 0.6151, 0.125, 0.1212], ["As", 0.885, 0.375, 0.1212], ["As", 0.6151, 0.625, 0.1212], ["As", 0.885, 0.875, 0.1212], ["Ga", 0.0035, 0.9964, 0.0812], ["In", 0.2493, 0.2506, 0.0809], ["Ga", 0.9997, 0.4978, 0.0815], ["In", 0.2504, 0.7542, 0.0786], ["Ga", 0.492, 0.9994, 0.081], ["In", 0.7404, 0.2605, 0.0803], ["Ga", 0.4946, 0.5031, 0.0792], ["In", 0.7536, 0.7438, 0.0802], ["As", 0.1059, 0.3685, 0.0414], ["As", 0.3742, 0.1169, 0.0401], ["As", 0.1183, 0.8871, 0.0355], ["As", 0.3927, 0.6372, 0.0391], ["As", 0.6159, 0.3871, 0.0372], ["As", 0.8886, 0.1299, 0.0466], ["As", 0.6092, 0.865, 0.0414], ["As", 0.8884, 0.6181, 0.0394], ["Ga", 0.9753, 0.2539, 1.0], ["In", 0.208, 0.0567, 0.9918], ["Ga", 0.0071, 0.7433, 0.0008], ["In", 0.2321, 0.5194, 0.0104], ["Ga", 0.5031, 0.2392, 0.0055], ["In", 0.7365, 0.0187, 0.0131], ["Ga", 0.5809, 0.7508, 0.9857], ["In", 0.7858, 0.4844, 0.991], ["O", 0.9772, 0.8139, 0.4918], ["Ti", 0.3162, 0.341, 0.5829], ["Nb", 0.3368, 0.495, 0.7582], ["O", 0.2979, 0.9013, 0.7041], ["Nb", 0.4715, 0.1512, 0.8394], ["O", 0.2692, 0.6882, 0.663], ["O", 0.4837, 0.2399, 0.9522], ["O", 0.3705, 0.733, 0.5904], ["O", 0.773, 0.1651, 0.834], ["O", 0.6788, 0.8532, 0.8255], ["O", 0.8693, 0.3386, 0.9791], ["O", 0.0872, 0.2669, 0.7497], ["O", 0.313, 0.5839, 0.8032], ["O", 0.8675, 0.5827, 0.8502], ["Nb", 0.1305, 0.5697, 0.9285], ["O", 0.278, 0.8004, 0.7647], ["O", 0.6274, 0.5946, 0.9812], ["O", 0.1757, 0.7188, 0.4632], ["Ti", 0.5998, 0.8876, 0.7853], ["O", 0.6933, 0.868, 0.4508], ["O", 0.2795, 0.2762, 0.4625], ["O", 0.6548, 0.7854, 0.7515], ["Ti", 0.1271, 0.2459, 0.47], ["O", 0.2696, 0.5915, 0.9084], ["O", 0.6347, 0.576, 0.4251], ["O", 0.1968, 0.435, 0.9569], ["O", 0.5663, 0.0332, 0.9124], ["O", 0.275, 0.5236, 0.4876], ["Nb", 0.5154, 0.5339, 0.948], ["O", 0.4811, 0.4577, 0.8383], ["Nb", 0.1219, 0.5515, 0.4714], ["O", 0.0876, 0.5728, 0.4223], ["O", 0.8747, 0.1887, 0.7702], ["O", 0.7407, 0.2291, 0.9136], ["O", 0.2813, 0.3595, 0.7719], ["O", 0.1869, 0.2703, 0.9044], ["O", 0.5709, 0.2155, 0.8026], ["Nb", 0.6078, 0.6325, 0.7587], ["Ti", 0.6332, 0.9239, 0.8682], ["Ti", 0.7409, 0.4869, 0.4545], ["O", 0.9745, 0.2103, 0.8903], ["Nb", 0.3123, 0.7359, 0.7148], ["O", 0.1251, 0.0307, 0.8717], ["Ti", 0.7122, 0.3799, 0.7227], ["O", 0.9417, 0.4585, 0.7848], ["O", 0.302, 0.0852, 0.5122], ["Ti", 0.7677, 0.9957, 0.4541], ["O", 0.38, 0.4232, 0.7032], ["O", 0.9272, 0.3627, 0.847], ["O", 0.6652, 0.2308, 0.731], ["O", 0.7828, 0.5321, 0.5027], ["O", 0.1236, 0.25, 0.824], ["Nb", 0.8085, 0.4759, 0.8166], ["Nb", 0.9013, 0.9279, 0.5324], ["Ti", 0.318, 0.8462, 0.5572], ["O", 0.1103, 0.6346, 0.9787], ["O", 0.5417, 0.8159, 0.889], ["O", 0.2282, 0.2184, 0.5788], ["O", 0.3929, 0.3911, 0.8966], ["O", 0.4558, 0.6955, 0.7207], ["O", 0.2046, 0.0262, 0.9349], ["Nb", 0.7046, 0.1731, 0.7774], ["Nb", 0.9403, 0.3226, 0.756], ["O", 0.388, 0.8319, 0.4409], ["O", 0.9611, 0.9773, 0.9233], ["O", 0.2009, 0.7824, 0.5349], ["Ti", 0.5578, 0.3956, 0.878], ["Nb", 0.0928, 0.335, 0.8654], ["O", 0.3413, 0.185, 0.8131], ["O", 0.0536, 0.1514, 0.9697], ["O", 0.358, 0.6886, 0.8577], ["O", 0.2696, 0.4927, 0.6006], ["Ti", 0.3497, 0.7554, 0.8097], ["O", 0.7037, 0.5853, 0.7981], ["O", 0.6813, 0.1006, 0.4242], ["O", 0.4933, 0.7501, 0.7958], ["O", 0.2413, 0.5966, 0.7313], ["O", 0.6781, 0.8294, 0.9564], ["O", 0.306, 0.8882, 0.8361], ["O", 0.2102, 0.4422, 0.8526], ["O", 0.6835, 0.5427, 0.7254], ["Ti", 0.4236, 0.7408, 0.9046], ["Ti", 0.1273, 0.8383, 0.4939], ["O", 0.0963, 0.1994, 0.5158], ["O", 0.6166, 0.1354, 0.993], ["O", 0.6132, 0.4291, 0.9256], ["O", 0.4052, 0.4454, 0.9703], ["Nb", 0.2692, 0.9689, 0.8801], ["O", 0.4629, 0.0509, 0.4498], ["O", 0.4144, 0.3212, 0.6238], ["O", 0.0151, 0.5972, 0.5064], ["O", 0.4607, 0.7025, 0.9546], ["O", 0.7599, 0.0392, 0.9559], ["O", 0.0706, 0.9758, 0.5287], ["O", 0.0363, 0.69, 0.9095], ["O", 0.4697, 0.5563, 0.6416], ["O", 0.6141, 0.3767, 0.6796], ["Nb", 0.3358, 0.6196, 0.6226], ["O", 0.7497, 0.37, 0.7752], ["O", 0.8081, 0.7612, 0.8999], ["O", 0.8596, 0.4361, 0.4226], ["O", 0.8301, 0.6678, 0.4506], ["O", 0.4149, 0.8844, 0.5198], ["Nb", 0.1889, 0.0929, 0.5437], ["O", 0.368, 0.089, 0.879], ["Nb", 0.6207, 0.1469, 0.9385], ["O", 0.5462, 0.2425, 0.8765], ["O", 0.4536, 0.961, 0.767], ["O", 0.2083, 0.9433, 0.4667], ["Nb", 0.3702, 0.9474, 0.4735], ["O", 0.3708, 0.3572, 0.5376], ["O", 0.6838, 0.3505, 0.4532], ["O", 0.4876, 0.5812, 0.8974], ["Nb", 0.4705, 0.4079, 0.6639], ["O", 0.8854, 0.9631, 0.5777], ["Nb", 0.391, 0.4139, 0.4858], ["O", 0.7622, 0.9645, 0.8887], ["O", 0.2575, 0.9715, 0.5759], ["Nb", 0.3056, 0.3239, 0.94], ["O", 0.8084, 0.0214, 0.5033], ["O", 0.8634, 0.3614, 0.7119], ["Nb", 0.8888, 0.6316, 0.8996], ["Nb", 0.3131, 0.9847, 0.7485], ["O", 0.4934, 0.5133, 0.7642], ["O", 0.8148, 0.7775, 0.5329], ["Nb", 0.2147, 0.1987, 0.7785], ["O", 0.539, 0.0101, 0.8348], ["O", 0.5173, 0.4838, 0.4921], ["Nb", 0.822, 0.2543, 0.87], ["O", 0.0412, 0.4684, 0.9014], ["O", 0.3112, 0.8449, 0.911], ["O", 0.274, 0.2235, 0.9753], ["O", 0.0804, 0.3958, 0.4687], ["Nb", 0.0596, 0.089, 0.9182], ["O", 0.9002, 0.9761, 0.4321], ["O", 0.9077, 0.8161, 0.97], ["Nb", 0.8092, 0.8922, 0.9362], ["O", 0.7165, 0.3907, 0.8548], ["O", 0.0833, 0.1537, 0.4332], ["O", 0.3132, 0.143, 0.7379], ["O", 0.8353, 0.5525, 0.9383], ["O", 0.1883, 0.0385, 0.7802], ["Nb", 0.8671, 0.6685, 0.4996], ["O", 0.6814, 0.0219, 0.7714], ["O", 0.414, 0.414, 0.4294], ["Nb", 0.3494, 0.5235, 0.8595]]}, "structure_after_r2scan": {"lattice_angstrom": [[11.782, 0.0, 0.0], [0.0, 11.782, 0.0], [0.0, 0.0, 36.465]], "sites_fractional": [["Ga", 0.0097, 0.0373, 0.4041], ["In", 0.2962, 0.2877, 0.4037], ["Ga", 0.9754, 0.4968, 0.3945], ["In", 0.247, 0.7479, 0.4107], ["Ga", 0.5424, 0.0342, 0.4047], ["In", 0.7471, 0.2602, 0.4059], ["Ga", 0.5125, 0.4993, 0.4005], ["In", 0.7177, 0.7328, 0.4106], ["As", 0.118, 0.3691, 0.3646], ["As", 0.4003, 0.1352, 0.3646], ["As", 0.117, 0.8821, 0.3693], ["As", 0.3827, 0.6288, 0.3664], ["As", 0.6174, 0.3717, 0.3598], ["As", 0.8866, 0.1438, 0.3626], ["As", 0.6104, 0.8728, 0.3654], ["As", 0.8752, 0.6453, 0.362], ["Ga", 0.0054, 0.2533, 0.3217], ["In", 0.2536, 0.0018, 0.3261], ["Ga", 0.0035, 0.7573, 0.3239], ["In", 0.2496, 0.5014, 0.3244], ["Ga", 0.5028, 0.2528, 0.3205], ["In", 0.7523, 0.0006, 0.3256], ["Ga", 0.4967, 0.7514, 0.3237], ["In", 0.7541, 0.5053, 0.3229], ["As", 0.1151, 0.125, 0.2827], ["As", 0.385, 0.375, 0.2827], ["As", 0.1151, 0.625, 0.2827], ["As", 0.385, 0.875, 0.2827], ["As", 0.6151, 0.125, 0.2827], ["As", 0.885, 0.375, 0.2827], ["As", 0.6151, 0.625, 0.2827], ["As", 0.885, 0.875, 0.2827], ["Ga", 0.0, 0.0, 0.2423], ["In", 0.25, 0.25, 0.2423], ["Ga", 0.0, 0.5, 0.2423], ["In", 0.25, 0.75, 0.2423], ["Ga", 0.5, 0.0, 0.2423], ["In", 0.75, 0.25, 0.2423], ["Ga", 0.5, 0.5, 0.2423], ["In", 0.75, 0.75, 0.2423], ["As", 0.1151, 0.375, 0.2019], ["As", 0.385, 0.125, 0.2019], ["As", 0.1151, 0.875, 0.2019], ["As", 0.385, 0.625, 0.2019], ["As", 0.6151, 0.375, 0.2019], ["As", 0.885, 0.125, 0.2019], ["As", 0.6151, 0.875, 0.2019], ["As", 0.885, 0.625, 0.2019], ["Ga", 0.0, 0.25, 0.1615], ["In", 0.25, 0.0, 0.1615], ["Ga", 0.0, 0.75, 0.1615], ["In", 0.25, 0.5, 0.1615], ["Ga", 0.5, 0.25, 0.1615], ["In", 0.75, 0.0, 0.1615], ["Ga", 0.5, 0.75, 0.1615], ["In", 0.75, 0.5, 0.1615], ["As", 0.1151, 0.125, 0.1212], ["As", 0.385, 0.375, 0.1212], ["As", 0.1151, 0.625, 0.1212], ["As", 0.385, 0.875, 0.1212], ["As", 0.6151, 0.125, 0.1212], ["As", 0.885, 0.375, 0.1212], ["As", 0.6151, 0.625, 0.1212], ["As", 0.885, 0.875, 0.1212], ["Ga", 0.0061, 0.9931, 0.0812], ["In", 0.2525, 0.2468, 0.0808], ["Ga", 0.0024, 0.495, 0.0811], ["In", 0.2539, 0.7504, 0.0788], ["Ga", 0.4945, 0.9976, 0.081], ["In", 0.7446, 0.2557, 0.0805], ["Ga", 0.4979, 0.5009, 0.0789], ["In", 0.7563, 0.7415, 0.0802], ["As", 0.108, 0.363, 0.0405], ["As", 0.3751, 0.1109, 0.039], ["As", 0.121, 0.8817, 0.0352], ["As", 0.397, 0.6349, 0.0381], ["As", 0.619, 0.3806, 0.0366], ["As", 0.8905, 0.1246, 0.0455], ["As", 0.6107, 0.8617, 0.0408], ["As", 0.8892, 0.6129, 0.0388], ["Ga", 0.978, 0.2468, 0.9991], ["In", 0.2101, 0.0469, 0.9907], ["Ga", 0.0106, 0.7363, 0.0009], ["In", 0.2384, 0.5115, 0.0104], ["Ga", 0.5051, 0.2335, 0.0049], ["In", 0.7382, 0.0144, 0.0116], ["Ga", 0.578, 0.7407, 0.9865], ["In", 0.7888, 0.4745, 0.9911], ["O", 0.9779, 0.806, 0.4921], ["Ti", 0.3192, 0.3301, 0.582], ["Nb", 0.3371, 0.4888, 0.7548], ["O", 0.2932, 0.8953, 0.7022], ["Nb", 0.4717, 0.1426, 0.8385], ["O", 0.2704, 0.6771, 0.66], ["O", 0.4823, 0.2328, 0.9507], ["O", 0.375, 0.7216, 0.5882], ["O", 0.7769, 0.1552, 0.8328], ["O", 0.6754, 0.8434, 0.8236], ["O", 0.8745, 0.3314, 0.9769], ["O", 0.0867, 0.2575, 0.7491], ["O", 0.3135, 0.5778, 0.8008], ["O", 0.8726, 0.5743, 0.8493], ["Nb", 0.1384, 0.563, 0.9291], ["O", 0.2759, 0.7945, 0.7625], ["O", 0.6299, 0.5859, 0.9799], ["O", 0.1761, 0.7104, 0.4631], ["Ti", 0.5975, 0.8796, 0.7837], ["O", 0.6912, 0.8624, 0.4501], ["O", 0.2805, 0.2681, 0.4617], ["O", 0.655, 0.7756, 0.7506], ["Ti", 0.1279, 0.2383, 0.4691], ["O", 0.2755, 0.5884, 0.9076], ["O", 0.6347, 0.5703, 0.4247], ["O", 0.2039, 0.4278, 0.9555], ["O", 0.5638, 0.0267, 0.9099], ["O", 0.273, 0.5157, 0.488], ["Nb", 0.5202, 0.5256, 0.9469], ["O", 0.4837, 0.4522, 0.8361], ["Nb", 0.121, 0.5428, 0.4708], ["O", 0.0908, 0.5667, 0.4215], ["O", 0.8756, 0.179, 0.7688], ["O", 0.7419, 0.2175, 0.912], ["O", 0.2816, 0.3543, 0.7691], ["O", 0.1916, 0.2657, 0.9026], ["O", 0.5749, 0.2085, 0.8022], ["Nb", 0.6124, 0.6228, 0.7592], ["Ti", 0.6303, 0.9137, 0.867], ["Ti", 0.7401, 0.4795, 0.4537], ["O", 0.9786, 0.2025, 0.889], ["Nb", 0.3071, 0.7298, 0.7117], ["O", 0.1226, 0.02, 0.8705], ["Ti", 0.7147, 0.3721, 0.7214], ["O", 0.9454, 0.4499, 0.7843], ["O", 0.3011, 0.0748, 0.5103], ["Ti", 0.7662, 0.9893, 0.4532], ["O", 0.3837, 0.42, 0.7012], ["O", 0.93, 0.354, 0.8459], ["O", 0.666, 0.2243, 0.7301], ["O", 0.7803, 0.5265, 0.5018], ["O", 0.1283, 0.2454, 0.8234], ["Nb", 0.8147, 0.467, 0.8168], ["Nb", 0.9008, 0.9211, 0.5311], ["Ti", 0.3222, 0.8366, 0.5557], ["O", 0.1167, 0.6276, 0.9784], ["O", 0.541, 0.8052, 0.8878], ["O", 0.2291, 0.2098, 0.5782], ["O", 0.3941, 0.3837, 0.894], ["O", 0.4497, 0.6915, 0.7173], ["O", 0.204, 0.0149, 0.9333], ["Nb", 0.7055, 0.1651, 0.7764], ["Nb", 0.9399, 0.3143, 0.7551], ["O", 0.3865, 0.8215, 0.4392], ["O", 0.9567, 0.9712, 0.9222], ["O", 0.2027, 0.7741, 0.5343], ["Ti", 0.5572, 0.3888, 0.8769], ["Nb", 0.0966, 0.3303, 0.8653], ["O", 0.3465, 0.1824, 0.8106], ["O", 0.0547, 0.1424, 0.9684], ["O", 0.3623, 0.68, 0.8557], ["O", 0.2701, 0.481, 0.5987], ["Ti", 0.3459, 0.7454, 0.8074], ["O", 0.7056, 0.5756, 0.7983], ["O", 0.6792, 0.0945, 0.4235], ["O", 0.4901, 0.7433, 0.7936], ["O", 0.2385, 0.59, 0.7299], ["O", 0.6778, 0.8148, 0.9562], ["O", 0.3002, 0.8769, 0.8349], ["O", 0.2116, 0.4388, 0.851], ["O", 0.6874, 0.5342, 0.7254], ["Ti", 0.4219, 0.73, 0.9037], ["Ti", 0.1283, 0.8307, 0.4935], ["O", 0.0992, 0.1921, 0.515], ["O", 0.6176, 0.1306, 0.9908], ["O", 0.6172, 0.4202, 0.9235], ["O", 0.4106, 0.4356, 0.969], ["Nb", 0.266, 0.9588, 0.8786], ["O", 0.4597, 0.0425, 0.448], ["O", 0.4196, 0.3114, 0.6227], ["O", 0.0133, 0.5872, 0.5055], ["O", 0.4625, 0.6916, 0.9529], ["O", 0.7551, 0.027, 0.9537], ["O", 0.0733, 0.9688, 0.5274], ["O", 0.0426, 0.6829, 0.9103], ["O", 0.4729, 0.5469, 0.639], ["O", 0.6196, 0.371, 0.6776], ["Nb", 0.338, 0.6082, 0.62], ["O", 0.7554, 0.3612, 0.774], ["O", 0.8163, 0.7478, 0.9002], ["O", 0.8593, 0.434, 0.4223], ["O", 0.8325, 0.6663, 0.4507], ["O", 0.4157, 0.8748, 0.5178], ["Nb", 0.1904, 0.0835, 0.5427], ["O", 0.3652, 0.0795, 0.8761], ["Nb", 0.62, 0.1383, 0.9366], ["O", 0.5464, 0.2347, 0.8753], ["O", 0.4507, 0.9545, 0.7645], ["O", 0.2074, 0.9335, 0.4648], ["Nb", 0.3694, 0.9375, 0.4716], ["O", 0.3731, 0.3466, 0.5369], ["O", 0.6844, 0.3422, 0.4528], ["O", 0.4922, 0.5713, 0.8957], ["Nb", 0.4756, 0.3998, 0.6618], ["O", 0.8898, 0.9577, 0.5764], ["Nb", 0.3891, 0.4067, 0.4849], ["O", 0.7594, 0.9471, 0.8875], ["O", 0.2622, 0.9629, 0.5741], ["Nb", 0.313, 0.3142, 0.9393], ["O", 0.8082, 0.0155, 0.5023], ["O", 0.866, 0.3526, 0.7108], ["Nb", 0.8989, 0.619, 0.8996], ["Nb", 0.3097, 0.9766, 0.7468], ["O", 0.4943, 0.5098, 0.7623], ["O", 0.8131, 0.773, 0.5321], ["Nb", 0.2145, 0.1917, 0.7778], ["O", 0.5371, 0.0011, 0.8325], ["O", 0.5148, 0.4775, 0.491], ["Nb", 0.825, 0.2438, 0.869], ["O", 0.0459, 0.4634, 0.9004], ["O", 0.311, 0.835, 0.9094], ["O", 0.2724, 0.2135, 0.9728], ["O", 0.0787, 0.3875, 0.4671], ["Nb", 0.0582, 0.0797, 0.9178], ["O", 0.8983, 0.9683, 0.4309], ["O", 0.9101, 0.8107, 0.9702], ["Nb", 0.808, 0.8773, 0.9361], ["O", 0.7209, 0.3808, 0.8532], ["O", 0.0841, 0.1453, 0.4326], ["O", 0.3086, 0.1349, 0.7363], ["O", 0.8429, 0.5412, 0.9378], ["O", 0.1894, 0.0327, 0.7805], ["Nb", 0.8655, 0.6615, 0.4995], ["O", 0.6801, 0.0143, 0.77], ["O", 0.4112, 0.4104, 0.4287], ["Nb", 0.3527, 0.5164, 0.8572]]}, "definitions": "The barrier for holes is the channel's valence edge less the insulator's, and that for electrons is the insulator's conduction edge less the channel's. By our own rule, the glass's valence edge passes over one filled level for every 20 anions, which in oxides usually puts it 0.2 to 0.7 eV under the highest, and with nitrogen can put it further. Its conduction edge passes over up to as many empty levels that are spread over fewer than ten atoms.", "run_times": ["r²SCAN and HSE06 on the channel's crystal in our DFT code (8 atoms): 279 s on 16 vCPUs (AMD EPYC).", "melt, quench and vibrations of the glass with PET-MAD, 6 runs (104 atoms): 1,770 to 3,631 s each on 4 vCPUs (AMD EPYC).", "r²SCAN relaxation of the glass in our DFT code, 6 runs (104 atoms): 393 to 1,127 s each on 16 vCPUs (AMD EPYC, Intel Xeon).", "levels of the glass in our DFT code, once with HSE06 and twice with dielectric-dependent PBE0, 6 runs (104 atoms): 400 to 1,163 s each on 16 vCPUs (AMD EPYC, Intel Xeon).", "melt and quench of the insulator on the channel with PET-MAD, 10 runs (234 atoms): 560 to 1,214 s each on 16 vCPUs (AMD EPYC, Intel Xeon).", "r²SCAN relaxation of the stack in our DFT code, 10 runs (234 atoms): 339 to 1,040 s each on 16 vCPUs (AMD EPYC, Intel Xeon)."]}